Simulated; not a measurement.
{"formula": "Ba2PdGa3", "space_group": "Pmm2", "property": "plasma frequency and Fermi velocity", "method": {"name": "r²SCAN", "program": "The DFT code and BoltzTraP2 26.3.1", "known_error": "In our tests on 28 metals, its plasma frequencies missed the measured ones by 13% in the median and were mostly too high, most of all in the magnets Fe and FeSn, at 1.7 and 2.6 times the measured."}, "notes": ["BoltzTraP2 interpolated the bands from 1904 irreducible k-points. The sums over the Fermi surface are at 300 K, without spin–orbit coupling. The plasma frequency is Drude's, unscreened. All electrons are taken to have one mean free path λ, which isn't calculated. Correlations that make electrons heavier are left out.", "These are the figures of the magnetic order that is given, and can change much with that order."], "caution": "The crystal's structure or ground state is in some doubt; see the notes after the results.", "structure": {"cell": {"a": 4.411, "b": 4.942, "c": 7.711}, "sites": [["Ba", "1a", 0, 0, 0], ["Ba", "1c", 0.5, 0, 0.4871], ["Pd", "1b", 0, 0.5, 0.327], ["Ga", "1b", 0, 0.5, 0.6607], ["Ga", "1d", 0.5, 0.5, 0.1571], ["Ga", "1d", 0.5, 0.5, 0.823]], "relaxed_in": "r²SCAN", "starting_structure": "a calculated one from the Alexandria database"}, "values": {"plasma_frequency_eV": 2.94, "rms_fermi_velocity_1e5_m_per_s": 5.64, "resistivity_times_mean_free_path_1e-16_ohm_m2": 36.3, "lowest_plasma_frequency_eV": 0.71, "highest_plasma_frequency_eV": 3.78, "resistivity_times_mean_free_path_along_best_axis_1e-16_ohm_m2": 20.6, "resistivity_times_mean_free_path_along_worst_axis_1e-16_ohm_m2": 311}, "ground_state": {"method": "r²SCAN", "program": "dft", "energy_above_hull_meV_per_atom": 53, "magnetic_order": "antiferromagnetic"}, "notes_on_the_results": {"notes": ["The plasma frequency is 3.78 eV along a, 3.33 along c and 0.71 along b, with a root mean square of 2.94. On their own k-mesh, these sums have 0.29 states per eV and atom at the Fermi level.", "The resistivity times λ is 20.6 × 10⁻¹⁶ Ω m² along a, 32.3 along c and 311 along b, with a harmonic mean of 36.3.", "The remaining notes are on the crystal's structure and ground state.", "Only some starts reach its moments, and DFT often gives such a metal moments that the real one lacks, so this one's may not be real."]}, "run_times": {"this_property": ["r²SCAN single point with band energies, 11 runs (12 atoms, 288 k-points, spin-polarised): from 36 s (bands at 48 k-points) to 4.5 min (bands at 320 k-points) on 16 vCPUs (Intel Xeon), summing to 28 min.", "BoltzTraP2, band interpolation and Boltzmann transport, 5 runs (12 atoms, 16 bands): from 5 s (48 irreducible k-points) to 28 s (1,904 irreducible k-points) on 4 vCPUs (AMD EPYC), summing to 50 s.", "Together these used 7.6 vCPU-hours."]}}